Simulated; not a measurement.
{"property": "core-level binding energies and their shifts (XPS)", "surface": "Ge(100)-(2×1), with one H on each dimer atom", "species": "What this step leaves on the surface.", "step": "Ligand exchange on a hydrogen-ended face, on Ge(100)-(2×1), with one H on each dimer atom: Sn(NMe₂)₄ binds at Ge–H and loses NMe₂ as HNMe₂", "equation": "Ge–H* + Sn(NMe₂)₄ → Ge–Sn(NMe₂)₃* + HNMe₂", "notation": "A star marks what is bound to the surface. NMe₂ is dimethylamido.", "molecules": ["Sn(NMe₂)₄, tetrakis(dimethylamido)tin (TDMASn)", "HNMe₂, dimethylamine"], "structure_from": "r²SCAN+rVV10 in our DFT code relaxed it, after a search with a learned potential. In that functional the step's energy is -1.37 eV, where a negative one is downhill. That doesn't show that the step occurs, and the product may have lower forms.", "series": ["Core levels after a step on several surfaces: Sn(NMe₂)₄ binds at X–H and loses NMe₂ as HNMe₂, changing the surface", "Core levels after a step on Ge(100)-(2×1), with one H on each dimer atom: M(NMe₂)₄ binds at Ge–H and loses NMe₂ as HNMe₂, changing the central atom M"], "slab": "The slab was cut from the bulk crystal, with 7 atomic layers and an H-capped back. The lowest 2 layers and their H are held. Here its cell has 56 Ge, 41 H, Sn, 6 C and 3 N in all, on 1.28 nm², which makes 0.78 of the added species per nm².", "definition": "A binding energy is the energy that takes one electron out of that atom's core shell, with the other electrons relaxed and the nuclei held, as in the main line of an X-ray photoelectron spectrum (XPS). It counts from the clean face's vacuum level, with the substrate's own lines held where they are on the clean face, as spectra are aligned in practice. A measured spectrum counts from the sample's Fermi level, and so lies several eV lower, so it's the distances between the lines here, the substrate's included, that compare with one. A shift is this line less the other, so that a positive one is a higher binding energy. Its initial-state part is the change in the depth of the shell's Kohn–Sham level without a hole, and its final-state part is the rest, which is negative where the hole is better screened. Satellites, multiplets and vibrations are left out.", "method": "Plane-wave PAW DFT in VASP 6.6.1, in r²SCAN, HSE06 and PBEsol, all on that one structure, with a cutoff of 450 eV, real-space projectors, Gaussian smearing of 0.05 eV, a shifted 2×2 mesh, and the Coulomb kernel cut off across the vacuum. The PAW files are Ge_d, H, Sn_d, C and N_GW. Each energy is the difference of two self-consistent total energies, with and without the hole (ΔSCF). The hole is spherical and has no spin, and the rest of the core is frozen. The runs have no spin. The electron leaves the slab. Our own classical correction turns the thin slab, with a hole in every cell, into a thick solid with one hole. It treats the hole as a charge in a layered dielectric (after Komsa and Pasquarello, Phys. Rev. Lett. 110, 095505, 2013), whose permittivity is the slab's own answer to a field in r²SCAN. With a hole the bands' fillings are held, with few or no empty bands, so VASP's warnings of too few bands and of their order are expected. The energy is minimised until a step gains under 3 meV, or for at most 16 steps (twice, if those still gain over 30), in PBEsol from the ground state's orbitals, and then in each other functional from the last one's. That aims at the state which grows out of the ground state, though where the hole pulls an empty level down, electrons can drift into it. Ge's 3d shell is in the valence, so a hole in its 3p shell stands in for one in 3d. HSE06 took one point of that mesh, plus r²SCAN's change from there to the whole mesh. Charges are Bader's, from critic2, and count the hole's own. They're only a rough guide to a shift, since a hole makes its atom's basin swell, and the border between two atoms of one element moves easily. So a species' gain of Bader electrons overstates what the hole draws from the slab, most of all where its atom is bonded to the surface. A bond here is a distance within about 0.4 Å of the sum of two covalent radii.", "scale": "The calculation gives only differences, so each functional is made to match one measured line of each element, which no shift depends on: Sn 3d5/2 at 484.9 eV from the Fermi level in white tin (as given by the X-Ray Data Booklet), with HSE06 made to match r²SCAN on SnMe4 gas instead; N 1s at 405.52 eV in NH3 gas (as given by Jana and Herbert, 2023); C 1s at 290.84 eV in CH4 gas (as given by Wang and Chong, 2025); Ge 3d5/2 at 36.85 eV in GeH4 gas (our estimate from the unresolved doublet's 36.9 eV in Perry and Jolly, 1973, on a later calibration). ", "known_errors": "Our lab check was on bare and ended faces of Si, Ge, diamond and SiC, small organic molecules on Si and Ge, and bare III–V faces. r²SCAN missed 31 measured shifts between two lines of one element in one sample by 0.12 eV on average, or 25% of their mean size (HSE06 by 0.12 eV and PBEsol by 0.14 eV), and by 0.6 at most, and had the right sign in 24 of the 25 of 0.2 eV or more. It missed 6 distances between lines of unlike elements by 0.17 eV on average, or 0.06% (HSE06 by 0.16 eV and PBEsol by 0.24 eV), and by 0.3 at most. In a change of those from one species or surface to another it missed by 0.23 eV, or 25% of the changes' mean size. That met our own marks. It had no case like this one, with such a species on this sort of substrate, so these values' errors may be larger. The scale of Sn is set in a metallic crystal, and carries over to other materials less well. On such scales r²SCAN's binding energies of gases were off from measurements by -0.1 to +0.1 eV for Sn, -1.2 to -0.3 eV for Ti, -1.1 to -0.3 eV for Cr, +0.3 to +0.4 eV for Fe and +0.2 to +0.9 eV for Co (at most 0.3%), and no other element was tested. A distance between such a line and another element's has that error too, and shifts between like compounds should be surer. On the molecules by which we chose the PAW files, r²SCAN's shifts differed on average from those of all-electron PySCF, whose whole core relaxes, by 0.03 eV for Sn (1%; 5 molecules; 0.17 eV in the final-state part alone), 0.04 eV for N (1%; 8 molecules; 0.02 eV in the final-state part alone), 0.05 eV for C (1%; 10 molecules; 0.03 eV in the final-state part alone) and 0.04 eV for Ge (1%; 5 molecules; 0.10 eV in the final-state part alone). In tests on a few insulators and semiconductors, a line moved by 0.03 eV on average and 0.16 at most with the holes twice as far apart, at the same coverage (21 holes, in PBEsol); by 0.03 eV on average and 0.10 at most with a thicker slab (9 holes, in PBEsol); by 0.01 eV on average and 0.08 at most with a finer k-mesh (15 holes, in PBEsol); by 0.03 eV on average and 0.13 at most with a cutoff of 600 eV and exact projectors (9 holes, in r²SCAN). No shift of a surface species from a free molecule was checked against measurements, and such a one also has the error of the face's vacuum level. The lines are for this coverage, and include the field of the species in the other cells. In three PBEsol tests outside metals, a quarter of the coverage moved a line by 0.14 to 0.37 eV, or 14 to 27% of the species' change to the vacuum level. A line also depends on its structure: bonds 0.02 Å shorter moved one molecule's Hf 4f by 0.22 eV.", "substrate": {"about": "Its own lines are of a hole on one atom near the clean slab's middle, which is only 4 Å under its outermost atoms, moved by their initial-state shifts to the mean of that element's atoms there.", "binding_energy_eV": {"Ge 3d5/2": {"r²SCAN": 33.66, "HSE06": 33.71, "PBEsol": 33.7}}, "standard_deviation_of_those_atoms'_levels_in_r²SCAN_eV": {"Ge": 0.12}, "electronic_permittivity_in_the_slab's_middle_in_r²SCAN": 13.6, "change_of_the_vacuum_level_from_the_clean_face's_in_r²SCAN_eV": -0.08}, "lines": [{"line": "Sn 3d5/2", "atom": "Sn1", "which_is": "Sn in C6H18N3Sn, bonded to 3 N, and to Ge of the surface", "atoms_like_it_with_itself": 1, "bond_lengths_ang": {"N": [2.03, 2.05, 2.05], "surface Ge": [2.62]}, "height_over_the_clean_face's_outermost_heavy_atom_ang": 2.5, "binding_energy_eV": {"r²SCAN": 490.13, "HSE06": 490.17, "PBEsol": 489.97}, "shifts": [{"from": "free Sn(NMe2)4's Sn bonded to 4 N", "eV": {"r²SCAN": -1.35, "HSE06": -1.41, "PBEsol": -1.36}, "initial-state_part_in_r²SCAN_eV": 0.33, "final-state_part_in_r²SCAN_eV": -1.68}], "in_r²SCAN": {"bader_charge_without_and_with_the_hole_e": [1.64, 1.71], "species'_gain_of_bader_electrons_with_the_hole": 0.49, "correction_for_the_hole's_images_already_included_eV": 2.81}}, {"line": "N 1s", "atom": "N2", "which_is": "N in C6H18N3Sn, bonded to 2 C and Sn", "atoms_like_it_with_itself": 3, "bond_lengths_ang": {"C": [1.45, 1.45], "Sn": [2.03]}, "height_over_the_clean_face's_outermost_heavy_atom_ang": 3.9, "binding_energy_eV": {"r²SCAN": 402.15, "HSE06": 402.16, "PBEsol": 402.32}, "shifts": [{"from": "free Sn(NMe2)4's N bonded to 2 C and Sn", "eV": {"r²SCAN": -1.23, "HSE06": -1.28, "PBEsol": -1.22}, "initial-state_part_in_r²SCAN_eV": 0.12, "final-state_part_in_r²SCAN_eV": -1.35}], "in_r²SCAN": {"bader_charge_without_and_with_the_hole_e": [-1.27, -1.18], "species'_gain_of_bader_electrons_with_the_hole": 0.3, "correction_for_the_hole's_images_already_included_eV": 2.97}}, {"line": "C 1s", "atom": "C3", "which_is": "C in C6H18N3Sn, bonded to 3 H and N", "atoms_like_it_with_itself": 6, "bond_lengths_ang": {"H": [1.09, 1.1, 1.1], "N": [1.45]}, "height_over_the_clean_face's_outermost_heavy_atom_ang": 3.9, "binding_energy_eV": {"r²SCAN": 289.8, "HSE06": 289.78, "PBEsol": 289.77}, "shifts": [{"from": "free Sn(NMe2)4's C bonded to 3 H and N", "eV": {"r²SCAN": -1.16, "HSE06": -1.2, "PBEsol": -1.17}, "initial-state_part_in_r²SCAN_eV": 0.07, "final-state_part_in_r²SCAN_eV": -1.23}], "in_r²SCAN": {"bader_charge_without_and_with_the_hole_e": [0.38, -0.74], "species'_gain_of_bader_electrons_with_the_hole": 0.2, "range_of_the_like_atoms'_initial-state_shifts_from_this_one_eV": [-0.02, 0.11], "correction_for_the_hole's_images_already_included_eV": 3.06}}, {"line": "Ge 3d5/2", "atom": "Ge4", "which_is": "surface Ge bonded to 3 Ge, and to Sn of the species", "atoms_like_it_with_itself": 1, "bond_lengths_ang": {"Ge": [2.45, 2.45, 2.51], "species Sn": [2.62]}, "height_over_the_clean_face's_outermost_heavy_atom_ang": 0.0, "binding_energy_eV": {"r²SCAN": 33.68, "HSE06": 33.77, "PBEsol": 33.72}, "shifts": [{"from": "the substrate's own line", "eV": {"r²SCAN": 0.02, "HSE06": 0.07, "PBEsol": 0.02}, "initial-state_part_in_r²SCAN_eV": -0.03, "final-state_part_in_r²SCAN_eV": 0.05}], "in_r²SCAN": {"bader_charge_without_and_with_the_hole_e": [-0.11, -0.44], "correction_for_the_hole's_images_already_included_eV": 2.52}}], "agreement_of_the_functionals": {"shifts_whose_sign_they_agree_on": 3, "shifts_whose_sign_they_disagree_on": 0, "other_shifts_within_0.1_eV_of_zero_in_one_or_more": 1, "their_mean_span": "0.05 eV, or 5% of the shifts' mean size"}, "clean_face's_top_atoms'_binding_energies_in_r²SCAN_eV": ["Ge bonded to H and 3 Ge, 0.0 Å deep: 33.81", "Ge bonded to 4 Ge, 1.3 Å deep: 33.65"], "structure": {"about": "In Å, with z along the outward normal. The atoms with lines are numbered, and the rest of the species and the slab's nearest atoms follow.", "cell_ang": [[11.313, 0.0, 0.0], [0.0, 11.313, 0.0], [0.0, 0.0, 25.0]], "atoms": ["Sn1 0.00 0.00 0.00", "N2 1.01 -1.14 1.34", "C3 0.72 -2.56 1.41", "Ge4 0.52 -0.44 -2.53", "C 0.37 2.17 2.03", "N 0.55 1.88 0.62", "C 0.21 3.02 -0.21", "H 0.59 1.28 2.63", "H -0.65 2.50 2.27", "H 1.06 2.97 2.34", "H 0.90 3.85 -0.01", "H 0.30 2.78 -1.27", "H -0.81 3.40 -0.03", "C 2.40 -0.84 1.63", "H 0.86 -2.93 2.44", "H -0.32 -2.75 1.12", "H 1.37 -3.16 0.76", "H 2.63 -1.11 2.67", "H 2.59 0.22 1.51", "H 3.10 -1.40 0.99", "C -3.01 -0.16 -0.40", "N -1.91 -0.59 0.44", "C -2.30 -0.70 1.83", "H -2.68 -0.04 -1.44", "H -3.45 0.80 -0.08", "H -3.81 -0.90 -0.39", "H -1.45 -0.97 2.45", "H -3.06 -1.48 1.95", "H -2.73 0.23 2.23", "H 2.69 -2.59 -1.11", "H 5.46 0.23 -1.09", "H 8.33 3.07 -1.08", "Ge -1.33 -1.44 -3.80", "Ge 1.51 1.41 -3.80", "H -2.63 -2.93 -1.07", "Ge 2.30 -2.22 -2.55", "H -0.14 -5.41 -1.09", "H 3.01 2.72 -1.08", "Ge 6.99 1.57 -3.78", "Ge 3.37 2.37 -2.53", "Ge -2.29 -3.29 -2.52", "Ge 9.83 4.40 -3.78", "Ge 5.12 0.60 -2.54", "Ge 7.96 3.44 -2.53"]}, "run_times": ["the ground state of a slab in VASP, in PBEsol and then r²SCAN, with its answer to a field (107 atoms): 1,880 s on 16 vCPUs (AMD EPYC).", "the ground state of a slab in VASP, in PBEsol and then r²SCAN and then HSE06 (107 atoms): 2,167 s on 16 vCPUs (Intel Xeon).", "a core hole of a slab in VASP, in PBEsol and then r²SCAN, 4 runs (107 atoms): 585 to 881 s each on 16 vCPUs (Intel Xeon).", "a core hole of a slab in VASP, in PBEsol and then r²SCAN and then HSE06, 4 runs (107 atoms): 1,736 to 2,917 s each on 16 vCPUs (AMD EPYC)."]}